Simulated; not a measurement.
{"material": "amorphous Zn₆₆Ga₃₄ oxide", "family": "amorphous oxide semiconductors", "design": {"base": "Zn", "second": "Ga", "second_percent": 34, "third": null, "third_percent": 0, "fourth": null, "fourth_percent": 0}, "nominal_atomic_percent": {"Ga": 15.67, "O": 53.92, "Zn": 30.41}, "method": "One cell of this glass, which learned potentials quenched from the melt and DFT then relaxed. One cell's values scatter about the glass's. Springs kept the hot anions from pairing. So fast a quench leaves more disorder than a real glass has, and the composition may really crystallise or unmix. VASP then calculated the cells in r²SCAN+rVV10 at one k-point, without spin. A cell counts as relaxed if no force is over 0.15 eV/Å. A learned potential proposes how the ions follow a strain or a field, and directions in which it slides are pinned. That can leave one cell's modulus a fifth too high. The moduli are Voigt's averages, an upper bound. Neighbours are counted within 1.32 times the cation's usual distance to its three nearest anions, and their means are over the cations. The mean bond length averages each kind of bond's median. The formation energy is from the elements' crystals and molecules, whose runs had their own cutoff and k-meshes, with no correction. The electrons' responses are plain r²SCAN's. ε∞ is from our DFT code, by perturbation theory on a 3×3×3 mesh, with the cells as VASP had relaxed them. The ions' part of κ is VASP's, with Born charges from a finite field at one k-point. The spectrum is VASP's, of independent electrons on a 3×3×3 mesh, with the empty bands raised by HSE06's shift. Tauc's line is fitted where α is 30,000 to 200,000 per cm, and no gap is given where it ends well below the cells' lowest transitions. The index is at 633 nm, from our DFT code's ε∞, with that spectrum's dispersion.", "check_against_measurements": {"summary": "Against measurements on dense films and bulk glasses of oxides and oxynitrides, this method's mean error, and its root-mean-square error in a change, were: density 1% low and 5% (45 cases); Young's modulus 18% low and 21% (29 cases); index 1% high and 3% (34 cases); dielectric constant κ 3% low and 37% (76 cases); Tauc gap 13% low and 23% (31 cases, and 1 with no value). Over amorphous materials of all sorts, they were 1% high and 2% for 50 bond lengths, and 1% high and 13% for 53 coordination numbers. No formation energy or thermal conductivity was compared. Those cases had ε∞ from VASP's finite field at one k-point, so the index and κ with our DFT code's ε∞ haven't been compared with measurements.", "properties": {"density": {"bar": "met", "least_change_taken_as_resolved": "12%"}, "Young's modulus": {"bar": "missed, with an error in a change of 21% (23% among films), against a bar of 11% and 64% for predicting no change", "least_change_taken_as_resolved": "26%"}, "refractive index": {"bar": "missed, with an error in a change of 4.1% among films, against a bar of 3.5% and 19% for predicting no change", "least_change_taken_as_resolved": "7%"}, "dielectric constant κ": {"bar": "missed, with an error in a change of 37% (45% among films), against a bar of 15% and 90% for predicting no change", "least_change_taken_as_resolved": "57%"}, "mean bond length": {"bar": "missed, with an error in a change of 2.7% among films, against a bar of 2% and 22% for predicting no change", "least_change_taken_as_resolved": "4%"}, "mean coordination number": {"bar": "missed, with an error in a change of 13% (15% among films), against a bar of 10% and 69% for predicting no change", "least_change_taken_as_resolved": "17%"}}}, "atoms_in_the_cell": {"Ga": 16, "O": 55, "Zn": 31}, "density_g_per_cm3": 5.414, "youngs_modulus_gpa": 91.144, "mean_coordination": 4.362, "mean_bond_length_angstrom": 1.956, "formation_energy_ev_per_atom": -1.715, "static_dielectric_constant": 11.484, "refractive_index": 2.024, "bulk_modulus_gpa": 89.126, "shear_modulus_gpa": 34.276, "electronic_dielectric_constant": 3.915, "hse06_gap_between_levels_at_gamma_ev": 2.79, "failures": [], "structure_from_the_learned_potential": {"cubic_cell_side_angstrom": 10.755, "positions_angstrom": {"Ga": [[4.386, 1.186, 8.288], [4.194, 0.173, 5.261], [5.741, 4.371, 10.183], [1.78, 5.123, 7.531], [5.18, 1.148, 0.355], [7.238, 9.961, 5.374], [6.291, 2.274, 5.956], [10.538, 1.025, 0.823], [7.855, 4.166, 4.153], [4.828, 9.345, 2.317], [10.508, 7.121, 0.319], [5.411, 6.643, 1.219], [9.955, 1.601, 8.424], [1.465, 8.115, 8.761], [8.219, 7.325, 6.584], [5.079, 8.025, 6.435]], "O": [[0.142, 1.21, 6.841], [3.671, 7.557, 5.366], [3.419, 8.173, 2.657], [10.242, 0.546, 3.737], [1.446, 2.528, 4.464], [7.624, 1.02, 5.544], [5.493, 9.874, 6.177], [2.526, 3.442, 7.737], [6.94, 3.125, 2.917], [1.824, 3.967, 0.168], [1.425, 5.559, 5.742], [8.073, 9.126, 6.87], [8.614, 0.373, 8.882], [2.442, 9.263, 9.848], [3.205, 0.731, 6.955], [8.003, 9.005, 4.015], [0.032, 4.668, 7.859], [5.417, 8.143, 8.231], [0.441, 8.163, 3.95], [1.46, 0.847, 1.573], [0.436, 1.429, 9.81], [6.51, 6.968, 5.764], [7.546, 8.681, 10.026], [2.295, 6.453, 8.675], [3.391, 4.617, 3.221], [6.738, 4.031, 5.614], [5.787, 2.228, 7.704], [0.241, 4.754, 2.939], [9.714, 2.581, 1.467], [6.286, 8.279, 1.888], [3.55, 1.64, 9.896], [5.629, 6.027, 2.971], [1.156, 8.693, 7.061], [9.668, 5.425, 0.018], [4.238, 7.387, 0.045], [5.426, 5.212, 8.643], [6.447, 2.699, 10.539], [9.555, 6.538, 5.62], [4.844, 1.892, 4.92], [4.246, 10.251, 0.819], [7.999, 6.155, 8.019], [9.465, 7.59, 1.764], [8.773, 3.016, 8.469], [10.535, 8.116, 9.538], [4.473, 2.208, 1.81], [5.531, 0.065, 9.295], [9.358, 3.355, 4.916], [8.281, 5.729, 3.306], [2.439, 10.423, 4.758], [6.74, 0.617, 1.388], [4.443, 4.81, 0.672], [1.454, 6.726, 0.77], [9.518, 10.262, 0.977], [5.225, 10.378, 3.719], [6.805, 5.83, 0.207]], "Zn": [[10.196, 6.52, 3.395], [9.318, 9.559, 9.802], [7.276, 1.88, 8.932], [10.132, 4.696, 6.088], [1.45, 0.762, 3.501], [1.46, 10.478, 6.586], [9.543, 1.303, 5.384], [3.937, 6.382, 3.877], [2.483, 0.207, 0.098], [2.874, 5.754, 10.449], [6.97, 9.72, 8.412], [1.916, 2.747, 9.447], [10.449, 2.817, 3.359], [3.058, 3.453, 1.513], [2.319, 8.565, 4.204], [1.975, 2.348, 6.286], [6.689, 7.0, 9.285], [7.041, 7.309, 3.709], [5.214, 4.074, 2.666], [7.524, 9.593, 1.029], [4.491, 9.046, 9.721], [7.791, 2.273, 1.312], [5.722, 1.41, 3.126], [1.778, 4.463, 4.166], [9.228, 4.868, 8.936], [8.295, 5.985, 1.375], [0.163, 4.333, 1.035], [6.427, 5.166, 7.081], [2.614, 8.205, 0.897], [9.741, 9.443, 3.084], [0.557, 7.399, 5.796]]}}, "structure_relaxed_by_dft": {"cubic_cell_side_angstrom": 10.725, "positions_angstrom": {"Ga": [[4.362, 1.199, 8.27], [4.174, 0.175, 5.261], [5.721, 4.342, 10.154], [1.802, 5.113, 7.504], [5.183, 1.14, 0.362], [7.189, 9.937, 5.339], [6.251, 2.289, 5.927], [10.518, 1.029, 0.801], [7.836, 4.159, 4.144], [4.842, 9.305, 2.327], [10.469, 7.117, 0.317], [5.386, 6.59, 1.229], [9.929, 1.621, 8.384], [1.471, 8.103, 8.732], [8.195, 7.317, 6.563], [5.043, 8.005, 6.432]], "O": [[0.147, 1.223, 6.805], [3.635, 7.52, 5.368], [3.424, 8.137, 2.667], [10.212, 0.574, 3.705], [1.448, 2.52, 4.445], [7.576, 1.029, 5.501], [5.464, 9.861, 6.21], [2.569, 3.435, 7.701], [6.935, 3.087, 2.917], [1.813, 3.966, 0.165], [1.415, 5.543, 5.718], [8.055, 9.124, 6.845], [8.591, 0.379, 8.843], [2.439, 9.258, 9.821], [3.177, 0.723, 6.945], [7.995, 8.983, 3.999], [0.064, 4.613, 7.861], [5.398, 8.118, 8.227], [0.438, 8.146, 3.939], [1.477, 0.898, 1.56], [0.45, 1.428, 9.763], [6.484, 6.97, 5.742], [7.523, 8.656, 9.998], [2.307, 6.443, 8.656], [3.371, 4.597, 3.203], [6.69, 4.046, 5.583], [5.76, 2.245, 7.681], [0.221, 4.732, 2.924], [9.686, 2.588, 1.434], [6.286, 8.223, 1.887], [3.551, 1.664, 9.887], [5.613, 5.979, 2.985], [1.169, 8.673, 7.023], [9.634, 5.423, 0.013], [4.222, 7.365, 0.055], [5.396, 5.203, 8.62], [6.436, 2.672, 10.515], [9.527, 6.501, 5.609], [4.795, 1.901, 4.891], [4.235, 10.213, 0.835], [7.974, 6.144, 7.998], [9.42, 7.589, 1.763], [8.732, 3.026, 8.426], [10.499, 8.09, 9.484], [4.468, 2.185, 1.828], [5.519, 0.078, 9.279], [9.329, 3.335, 4.917], [8.266, 5.716, 3.296], [2.43, 10.395, 4.736], [6.744, 0.59, 1.401], [4.419, 4.782, 0.673], [1.448, 6.728, 0.78], [9.527, 10.215, 0.964], [5.262, 10.318, 3.752], [6.785, 5.79, 0.206]], "Zn": [[10.17, 6.503, 3.385], [9.288, 9.536, 9.744], [7.25, 1.867, 8.896], [10.112, 4.663, 6.086], [1.466, 0.77, 3.476], [1.432, 10.459, 6.549], [9.5, 1.301, 5.367], [3.918, 6.355, 3.869], [2.484, 0.23, 0.085], [2.864, 5.74, 10.438], [6.933, 9.688, 8.38], [1.914, 2.763, 9.405], [10.406, 2.787, 3.344], [3.041, 3.42, 1.507], [2.31, 8.532, 4.203], [1.984, 2.344, 6.258], [6.665, 6.973, 9.275], [7.028, 7.284, 3.698], [5.196, 4.025, 2.7], [7.539, 9.532, 1.049], [4.494, 9.025, 9.719], [7.778, 2.259, 1.302], [5.738, 1.381, 3.13], [1.757, 4.452, 4.141], [9.206, 4.867, 8.906], [8.266, 5.957, 1.373], [0.145, 4.307, 1.019], [6.399, 5.161, 7.062], [2.609, 8.207, 0.906], [9.725, 9.425, 3.068], [0.539, 7.378, 5.786]]}}, "run_times": ["r²SCAN response to a field in our DFT code, 4 runs (102 atoms): 26 to 28 s each on one H100."]}